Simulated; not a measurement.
{"formula": "LaMnRuSi2", "space_group": "I-4m2", "property": "relaxed structure and formation energy", "method": {"name": "r²SCAN", "program": "dft", "known_error": "On magnetic metals in our tests, it missed measured formation enthalpies by 0.08 eV per atom and volumes by 2% on average. Its competing phases and elements may have used one too. Put on one zero, their energies agreed within 0.13 meV per atom in nine of ten, but about one magnetic run in fifty ended in another state."}, "notes": ["A learned potential took the relaxation's first steps, and DFT finished it. No distortion of lower symmetry was looked for, except any that an order of spins or orbitals brings, so the crystal may be unstable against one.", "The hull is built from a list of measured and predicted phases of these elements, in the same method. Most of those were relaxed by a learned potential and then loosely by DFT, which in a few left the potential's cell as it was.", "In our tests the cohesive energies of 22 transition metals missed by 0.4 eV per atom on average, and a compound carries its elements' errors in proportion.", "The states at the Fermi level are averaged over about 0.1 eV.", "Our list of phases has no other structure of this formula, so none was compared.", "r²SCAN can give a metal moments that are too large, or that the real one lacks, and can choose the wrong order."], "structure": {"cell": {"a": 4.096, "c": 10.58}, "sites": [["La", "2a", 0, 0, 0], ["Mn", "2c", 0, 0.5, 0.25], ["Ru", "2d", 0, 0.5, 0.75], ["Si", "4e", 0, 0, 0.3732]], "relaxed_in": "r²SCAN", "before_relaxation": {"source": "a calculated one from the Open Quantum Materials Database", "space_group": "I-4m2", "cell": {"a": 4.098, "c": 10.461}, "sites": [["La", "2a", 0, 0, 0], ["Mn", "2c", 0, 0.5, 0.25], ["Ru", "2d", 0, 0.5, 0.75], ["Si", "4e", 0, 0, 0.3733]]}}, "values": {"formation_energy_eV_per_atom": -0.774, "energy_above_hull_meV_per_atom": 14, "cohesive_energy_eV_per_atom": 5.33, "band_gap_eV": 0.0, "states_at_fermi_level_per_eV_per_atom": 0.29, "unenhanced_sommerfeld_coefficient_mJ_per_K2_per_mol_of_atoms": 0.69, "density_g_per_cm3": 6.57, "volume_Å3_per_atom": 17.75, "magnetic_order": "ferromagnetic", "kind_of_order_is_decided_in_this_method": true, "net_moment_μB_per_formula_unit": 2.71, "dimensions_of_bonding": 3, "is_polar": false, "nearest_neighbours_Å": {"Mn–Si": 2.43, "Ru–Si": 2.43, "La–Si": 3.19}, "neighbours": {"La": "8 Si at 3.19 Å, 4 Mn at 3.35 Å and 4 Ru at 3.35 Å", "Mn": "4 Si at 2.43 Å, 4 Ru at 2.90 Å and 4 La at 3.35 Å", "Ru": "4 Si at 2.43 Å, 4 Mn at 2.90 Å and 4 La at 3.35 Å", "Si": "2 Mn at 2.43 Å, 2 Ru at 2.43 Å, 1 Si at 2.68 Å and 4 La at 3.19 Å"}, "lowest_mixture_of_other_formulas": [{"formula": "LaMn2Si2", "space_group": "I4/mmm", "share_of_atoms": 0.5, "formation_energy_eV_per_atom": -0.631, "structure_is_from": "the Materials Project"}, {"formula": "LaRu2Si2", "space_group": "I4/mmm", "share_of_atoms": 0.5, "formation_energy_eV_per_atom": -0.944, "structure_is_from": "the Materials Project"}], "energy_above_that_mixture_meV_per_atom": 14}, "notes_on_the_results": {"notes": ["The formation energy is relative to double hcp La, antiferromagnetic δ-Mn (lower in r²SCAN than its usual form), hcp Ru and diamond Si.", "Its electrons could fill whole bands, but these overlap the next by at least 1.82 eV."]}, "run_times": {"relaxation_and_ground_state": ["The learned potential PET-OMat, first guess at the structure, which DFT may not use (5 atoms): 9 s on 4 vCPUs (AMD EPYC).", "r²SCAN single point, 8 runs (spin-polarised): from 10 s (5 atoms, 512 k-points, light settings) to 34 s (10 atoms, 486 k-points) on 4 vCPUs (AMD EPYC), summing to 2.9 min.", "r²SCAN single point, 3 runs (spin-polarised): from 16 s (10 atoms, 288 k-points, light settings) to 36 s (20 atoms, 288 k-points) on 16 vCPUs (AMD EPYC), summing to 68 s.", "r²SCAN relaxation, 3 runs (spin-polarised): from 12 s (5 atoms, 512 k-points, 5 steps) to 28 s (20 atoms, 128 k-points, 4 steps) on 16 vCPUs (AMD EPYC), summing to 53 s.", "r²SCAN single point with band energies (5 atoms, 1,152 k-points, bands at 210 k-points, spin-polarised): 18 s on 16 vCPUs (AMD EPYC).", "Together these used 49 vCPU-minutes."]}}